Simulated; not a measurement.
{"formula": "TeSe5", "space_group": "C2", "property": "surface energy and band edges", "of": {"face": "(2 0 -1)", "terminations": ["half a plane of Te, with Se at 0.39 Å beneath it as cut", "half a plane of Te, with Se at 0.39 Å beneath it as cut"]}, "method": {"name": "r²SCAN+rVV10 on a slab, with HSE06 for the band edges that are marked so", "program": "dft", "known_error": "In our tests on ten faces, ionisation energies were on average 0.4 eV off in HSE06 and 0.8 in r²SCAN, and up to 1.1 and 1.7 too low (MgO), and seven faces' affinities 0.3 and 0.4 eV off on average, and up to 0.9 and 1.2; the surface energy is untested."}, "notes": ["Layers, chains or molecules can stay where the learned potential left them, with forces under the limit, so the outer atoms' moves are unsure.", "The cut leaves half of one plane on each side, and a face that ends in a whole plane can have very different values.", "The cut breaks 2.1 Te–Se (2.61 Å) bonds per nm², for the two new faces together.", "The slab's two sides end in the same planes, but their atoms may lie differently, so its energy and stress are their means, and any pair of numbers has one for each.", "The slab is bare and stoichiometric. A learned potential (PET-OMat) chose its cut and starting positions, from which r²SCAN+rVV10 relaxed it, with its middle held. A reconstruction may have been missed.", "The values leave out spin–orbit coupling.", "The remaining notes are on the crystal's structure and ground state.", "Without spin–orbit coupling, a narrow gap in r²SCAN+rVV10 of a compound of Sb, Te, Hg or Tl can be too wide as well as too narrow."], "structure": {"cell": {"a": 7.542, "b": 4.278, "c": 10.382, "beta": 90.66}, "sites": [["Te", "2a", 0, 0, 0], ["Se", "2b", 0, 0.9516, 0.5], ["Se", "4c", 0.1146, 0.6126, 0.3391], ["Se", "4c", 0.1149, 0.6164, 0.824]], "relaxed_in": "r²SCAN+rVV10", "starting_structure": "a calculated one, made by putting other elements into a structure from the Materials Project or the Crystallography Open Database and relaxing it with the learned potential PET-OMat", "slab": {"atoms": 72, "thickness_A": 21.3, "surface_cell": {"a": 8.56, "b": 11.21, "gamma": 79.0}}}, "values": {"mean_surface_energy_J_per_m2": 0.25, "ionisation_energy_eV": [5.05, 5.06], "electron_affinity_eV": [4.14, 4.14], "ionisation_energy_hse06_eV": [5.27, 5.27], "electron_affinity_hse06_eV": [3.9, 3.9], "mean_tensile_surface_stress_averaged_over_directions_N_per_m": 0.3, "outer_atoms_move_out_from_slab_middle_A": [{"Te": -0.06}, {"Te": -0.05}]}, "ground_state": {"method": "r²SCAN+rVV10", "program": "dft", "energy_above_hull_meV_per_atom": 1, "magnetic_order": "none"}, "notes_on_the_results": {"notes": ["Relaxing forms new Te–Se bonds of 2.51 Å in place of severed ones.", "Another cut of this face gives 0.24 J/m², as the mean of its two sides.", "The remaining notes are on the crystal's structure and ground state.", "The crystal's relaxation began in space group P1 with 6 atoms in the primitive cell, and ended within 0.03 Å of the higher symmetry of space group C2."]}, "run_times": {"this_property": ["The learned potential PET-OMat, first guess at the structure, which DFT may not use (6 atoms): 11 s on 4 vCPUs (AMD EPYC).", "The learned potential PET-OMat, screening and relaxations of candidate slabs, 4 runs (at most 128 atoms): from 57 s (1 face) to 2.9 min (13 faces) on 16 vCPUs, summing to 6.5 min.", "r²SCAN+rVV10 single point, 27 runs: from 14 s (24 atoms, 10 k-points, cell with vacuum) to 6.8 min (84 atoms, 35 k-points, cell with vacuum) on 16 vCPUs (AMD EPYC), summing to 43 min.", "r²SCAN+rVV10 single point, 5 runs: from 11 s (6 atoms, 70 k-points) to 36 s (24 atoms, 6 k-points, cell with vacuum) on 4 vCPUs (AMD EPYC), summing to 97 s.", "r²SCAN+rVV10 relaxation in a fixed cell, 10 runs (cell with vacuum): from 23 s (24 atoms, 8 k-points, 4 steps) to 5.0 min (84 atoms, 6 k-points, 7 steps) on 16 vCPUs (AMD EPYC), summing to 19 min.", "r²SCAN+rVV10 single point with band energies, 5 runs (cell with vacuum): from 65 s (36 atoms, 10 k-points, bands at 26 k-points) to 5.9 min (84 atoms, 12 k-points, bands at 17 k-points) on 16 vCPUs (AMD EPYC), summing to 19 min.", "r²SCAN+rVV10 single point with band energies, 2 runs (6 atoms, bands at 1 k-point): 11 s (96 k-points) and 13 s (50 k-points) on 4 vCPUs (AMD EPYC).", "HSE06 single point with band energies (6 atoms, 96 k-points, bands at 6 k-points): 34 s on 16 vCPUs (AMD EPYC).", "HSE06 single point (24 atoms, 6 k-points, cell with vacuum): 11 min on 16 vCPUs (AMD EPYC).", "HSE06 single point, 4 runs (4 k-points, cell with vacuum): from 46 min (48 atoms) to 2.0 h (60 atoms) on 32 vCPUs (AMD EPYC), summing to 5.4 h.", "Together these used 201 vCPU-hours.", "These runs were for 6 cuts of its faces together."]}}